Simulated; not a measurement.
{"formula": "Mg5Au4Ga", "space_group": "P4/mmm", "property": "orbital make-up of the electronic states", "method": {"name": "r²SCAN, with Löwdin's projections of the states", "program": "our DFT code", "known_error": "In our tests on 61 crystals, our DFT code and VASP agreed within 0.05 eV on a centre and 1 point on a share nine times in ten, but another choice of orbitals often changes a share by 10 to 60% of itself, and typically moves a centre by 0.1 eV, or by 0.3 for an early metal's d and 0.7 for a metal's p."}, "notes": ["Our DFT code projects the states on free atoms' orbitals, made orthogonal by Löwdin's method, and our own script averages over energy, so counts and shares are approximate.", "A shell's centre is the mean energy of the middle 80% of its filled states, over all its element's atoms, and its marks are the means around their 10% and 90% points. Its count includes its share of the bonds, so a formally empty shell has one too.", "Energies are from the Fermi level, and states are counted down to −12 eV, or −17 for Ga 4s and Ga 4p. A shell may have gaps between its marks, so its centre is a mean and needn't be a level. Weight in a distant band can pull a mark far out, and the centre too.", "Densities of states are of both spins, and are converged to about 5%, except beside narrow peaks and in dips. Those at the Fermi level are averaged over about 0.1 eV, so beside a steep edge they take in its tail.", "These states are calculated without spin–orbit coupling, which would split Au 5d."], "caution": "Some of these results are doubtful; see the notes after them.", "structure": {"cell": {"a": 3.302, "c": 16.236}, "sites": [["Mg", "1a", 0, 0, 0], ["Mg", "2g", 0, 0, 0.1985], ["Mg", "2g", 0, 0, 0.3949], ["Au", "2h", 0.5, 0.5, 0.0997], ["Au", "2h", 0.5, 0.5, 0.2991], ["Ga", "1d", 0.5, 0.5, 0.5]], "relaxed_in": "r²SCAN", "starting_structure": "a calculated one from the Alexandria database"}, "values": {"filled_shells": {"Au 5d": {"electrons_per_atom": 9.8, "centre_eV": -5.08, "lower_mark_eV": -6.1, "upper_mark_eV": -3.9}, "Ga 4s": {"electrons_per_atom": 1.6, "centre_eV": -6.12, "lower_mark_eV": -9.1, "upper_mark_eV": -1.6}, "Ga 4p": {"electrons_per_atom": 3.0, "centre_eV": -3.07, "lower_mark_eV": -7.1, "upper_mark_eV": -0.6}}, "states_at_the_fermi_level_per_eV_per_atom": 0.29, "mean_states_per_eV_per_atom_in_ranges_from_the_fermi_level": {"−1.5 to 0 eV": 0.29, "−0.3 to 0 eV": 0.27, "0 to 0.3 eV": 0.27, "0 to 1.5 eV": 0.27}, "shares_at_the_fermi_level_percent": {"Ga 4p": 16, "Au 5d": 7, "Ga 4s": 4, "the rest": 73}, "states_at_the_fermi_level_per_eV_per_atom_of_its_element": {"Au 5d": 0.048, "Ga 4s": 0.1, "Ga 4p": 0.47}}, "ground_state": {"method": "r²SCAN", "program": "our DFT code", "energy_above_hull_meV_per_atom": 20, "magnetic_order": "none"}, "notes_on_the_results": {"notes": ["Within 1.5 eV of the Fermi level the density of states, per eV and atom and averaged over about 0.1 eV, is highest (0.31) at −0.95 eV. Within 1.5 eV of the Fermi level it is lowest (0.26) at +0.35 eV.", "The rest of the states lies in shells that aren't named, such as most elements' outer s, or in no orbital, as between the atoms. At the Fermi level it is so large that the named shells are a poor description. Most metals' empty p shells aren't projected on, so their neighbours' counts and shares take in part of that weight."]}, "run_times": {"this_property": ["Our DFT code, r²SCAN single point with density of states (10 atoms, 363 k-points, 1,600-point k-mesh for the density of states): 17 s on 16 vCPUs (AMD EPYC)."]}}